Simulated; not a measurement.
{"formula": "La4AsP2O", "space_group": "Cmcm", "property": "electric field gradients and quadrupole couplings", "method": {"name": "r²SCAN+rVV10", "program": "dft", "known_error": "In our tests on 74 crystals, 83 quadrupole couplings of various elements lay typically 10% from the measured ones, and within 25% four times in five, though small ones can be far off."}, "notes": ["The gradients are for atoms at rest. Vzz is the tensor's principal value of largest size. A coupling is the size of eQVzz/h, for the isotope's tabulated quadrupole moment Q (Stone, IAEA, INDC(NDS)-0833, 2021). A site's number counts its element's sites in the structure's order."], "caution": "Some of these results are doubtful; see the notes after them.", "values": {"sites": {"La1": {"Vzz_1e21_V_per_m2": 29.2, "asymmetry": 0.06, "isotope": "139La", "quadrupole_coupling_size_MHz": 145, "highest_NQR_line_MHz": 31.1}, "La2": {"Vzz_1e21_V_per_m2": -11.1, "asymmetry": 0.11, "isotope": "139La", "quadrupole_coupling_size_MHz": 55.2, "highest_NQR_line_MHz": 11.8}, "La3": {"Vzz_1e21_V_per_m2": -11.8, "asymmetry": 0.2, "isotope": "139La", "quadrupole_coupling_size_MHz": 58.6, "highest_NQR_line_MHz": 12.5}, "As": {"Vzz_1e21_V_per_m2": 10.0, "asymmetry": 0.21, "Vzz_axis": "along c", "isotope": "75As", "quadrupole_coupling_size_MHz": 75.4, "highest_NQR_line_MHz": 38.0}, "P": {"Vzz_1e21_V_per_m2": -0.78, "asymmetry": 0.38}, "O": {"Vzz_1e21_V_per_m2": 0.82, "asymmetry": 0.1, "isotope": "17O", "quadrupole_coupling_size_MHz": 0.507, "highest_NQR_line_MHz": 0.152}}}, "structure": {"cell": {"a": 4.206, "b": 13.729, "c": 14.683}, "sites": [["La", "4a", 0, 0, 0], ["La", "4c", 0, 0.4329, 0.25], ["La", "8f", 0, 0.2693, 0.6259], ["As", "4c", 0, 0.1079, 0.25], ["P", "8f", 0, 0.3642, 0.0577], ["O", "4c", 0, 0.8403, 0.25]], "relaxed_in": "r²SCAN+rVV10", "starting_structure": "a calculated one from the Alexandria database"}, "ground_state": {"method": "r²SCAN+rVV10", "program": "dft", "energy_above_hull_meV_per_atom": 50, "magnetic_order": "none"}, "notes_on_the_results": {"notes": ["By Löwdin's projections, As's p orbital along the axis of Vzz holds 1.32 electrons, and the two across it 1.37 each on average. These counts move charge from anions to cations, so they compare only between sites with like neighbours, and to about 0.03 electron. In our tests an imbalance of under 0.2 electron followed the gradient poorly.", "At La1, La2, La3, P and O, a coarser mesh of k-points may change the gradient by up to a quarter, or by 0.04 × 10²¹ V/m² where it is small."]}, "run_times": {"this_property": ["r²SCAN+rVV10 single point with electric field gradients, 2 runs (16 atoms): 16 s (240 k-points) and 30 s (450 k-points) on 16 vCPUs (AMD EPYC).", "r²SCAN+rVV10 single point (16 atoms, 240 k-points): 24 s on 16 vCPUs (AMD EPYC).", "Together these used 19 vCPU-minutes."]}}